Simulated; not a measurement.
{"formula": "PbSnTe2", "space_group": "R3m", "property": "point defect", "of": {"defect": "F on Te's site", "site": ["Te", "3a", 0, 0, 0.7713]}, "method": {"name": "HSE06 supercell at one k-point, with the atoms held where r²SCAN+rVV10 left them after a search in PBEsol, and corrected for its size", "program": "VASP 6.6.1, with our DFT code for the band gap and the permittivities, our DFT code for the step to the valence-band top, and pydefect 0.10.1 for the correction", "known_error": "Twenty donors' levels were 0.13 eV from measured ones on average, but the eight deeper than 0.1 eV were 0.3 off and the worst 1.2. Any check of this hybrid's levels against measurement, here or in the notes, used r²SCAN's step from the supercell's highest filled level to the valence-band top. None was repeated with the hybrid's own step, which is used here. That step is calculated in our DFT code, and is taken to be the same in VASP."}, "notes": ["Charges from +1 to −1 were calculated, in a supercell of 48 atoms whose images lie 12.2 Å apart. There, at one mean-value k-point, away from Γ, VASP relaxed 13 defect structures with PBEsol, and then, with r²SCAN+rVV10, the best at each charge that the defect held. A relaxation stops, often at its first step in the second functional, once it is predicted to gain under 4 meV more in the first or 8 meV in the second, and that gain is counted. One that runs out of steps may have up to 50 meV left. The size correction (after Kumagai and Oba) uses a static permittivity of 37 to 45 by axis. Of two sites it is on the one that is lowest at a charge of +1, by 0.11 eV in PBEsol. Its other charges were started only there, and on another site its levels may differ.", "Only the nearest neighbours are listed, so longer bonds may be left out.", "The remaining notes are on the crystal's structure and ground state.", "Without spin–orbit coupling, the gap in r²SCAN+rVV10 of a compound of Pb, Bi or Po can be far wider than the real one, as it is in PbTe and Bi₂Te₃.", "With spin–orbit coupling a gap in r²SCAN+rVV10 is usually too narrow, so it needn't be nearer the real one than the gap without."], "caution": "The crystal's structure or ground state is in some doubt; see the notes after the results.", "values": {"host_band_gap_eV": 0.53, "stable_charges": [1, -1], "transition_levels": [{"charges": "+1/-1", "above_valence_band_eV": 0.31, "below_conduction_band_eV": 0.22}]}, "structure": {"cell": {"a": 4.42, "c": 24.235}, "sites": [["Pb", "3a", 0, 0, 0], ["Sn", "3a", 0, 0, 0.172], ["Te", "3a", 0, 0, 0.5937], ["Te", "3a", 0, 0, 0.7713]], "relaxed_in": "r²SCAN+rVV10", "starting_structure": "a calculated one from the Alexandria database"}, "ground_state": {"method": "r²SCAN+rVV10", "program": "our DFT code", "energy_above_hull_meV_per_atom": 58, "magnetic_order": "none"}, "notes_on_the_results": {"notes": ["VASP then ran HSE06 on two of the defect's structures and on the perfect cell, with the atoms held. Those are the states that were stable in r²SCAN or might become so, and the hybrid hasn't tested any other charge. The valence-band top is the perfect cell's highest level, moved by HSE06's own step from its k-point to the true top, and the gap of 0.5 eV is HSE06's by our DFT code. Spin–orbit coupling is left out, and may narrow that gap by up to about 1 eV. The step from the perfect cell's highest filled level to the valence-band top is 0.08 eV, by two HSE06 runs in our DFT code on r²SCAN+rVV10's structures: the perfect supercell at its one k-point, and the crystal's own cell on a k-mesh. Having only one k-point shifts that level, usually downwards through the exact exchange, and counting the step from it cancels that error.", "As the Fermi level rises through the gap, the defect's charge goes from +1 to −1. (+1/−1) lies 0.31 eV above the valence-band top and 0.22 eV below the conduction-band bottom. It takes more than one electron at once (negative U), and there the charge 0 lies 0.22 eV higher by a hydrogen-like estimate.", "Counting from the valence-band top, the study from r²SCAN+rVV10's energies, in the same gap, has (+1/−1) at 0.31 eV.", "At a charge of +1, it has 1 Sn at 2.12 Å and 3 Pb at 2.59 to 3.78 Å, where Te had 3 Sn at 3.03 Å and 3 Pb at 3.60 Å (of which 2 Sn are now 3.74 to 4.34 Å away), and lies 1.3 Å off the site, and one Sn atom has moved 1.1 Å towards the defect's site. At a charge of −1, it has 1 Sn at 2.11 Å and 3 Pb at 2.58 to 3.54 Å, where Te had 3 Sn at 3.03 Å and 3 Pb at 3.60 Å (of which 2 Sn are now 3.86 to 4.12 Å away), and lies 1.2 Å off the site, and one Sn atom has moved 1.1 Å towards the defect's site.", "The remaining notes are on the crystal's structure and ground state.", "Another structure of this formula, one from the Materials Project in space group R-3m, lies 53 meV per atom below the crystal."]}, "run_times": {"this_property": ["Our DFT code, r²SCAN single point, 2 runs (4 atoms): 5 s (75 k-points) and 8 s (338 k-points) on 4 vCPUs (AMD EPYC).", "Our DFT code, r²SCAN single point with band energies, 5 runs (4 atoms, 196 k-points): from 5 s (bands at 4 k-points) to 13 s (bands at 99 k-points) on 4 vCPUs (AMD EPYC), summing to 41 s.", "Our DFT code, HSE06 single point with band energies (4 atoms, 108 k-points, bands at 9 k-points): 86 s on 16 vCPUs (AMD EPYC).", "Our DFT code, r²SCAN DFPT Γ-point phonons, permittivity and Born charges with their ground state (4 atoms, 196 k-points, 784-point k-mesh for the density and further k-points of its own for the field's response): 44 s on 16 vCPUs (AMD EPYC).", "pydefect, finite-size charge corrections, 13 runs: 2 to 3 s each on 4 vCPUs, summing to 32 s.", "Our DFT code, HSE06 single point of the perfect supercell for the step to the valence-band top (48 atoms, 1 k-point): 41 s on 16 vCPUs (Intel Xeon).", "Our DFT code, HSE06 single point with band edges for the step to the valence-band top (4 atoms, 147 k-points): 66 s on 16 vCPUs (Intel Xeon).", "Its runs, timed or not, include those on the perfect crystal, and the semilocal search for the defect's structures."]}}